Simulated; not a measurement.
{"formula": "KEuZnS3", "space_group": "Cmcm", "property": "relaxed structure and formation energy", "method": {"name": "r²SCAN+rVV10", "program": "dft"}, "notes": ["The hull is built from a list of measured and predicted phases of these elements, in the same method. Most of those were relaxed by a learned potential and then loosely by DFT, which in a few left the potential's cell as it was.", "The states at the Fermi level are averaged over about 0.1 eV.", "A label such as S1 counts that element's sites, in the structure's order.", "Our list of phases has no other structure of this formula, so none was compared.", "r²SCAN can make the volume of a compound of divalent Eu 5% too small. It also binds trivalent Eu too weakly, by about 0.6 eV for each Eu atom beyond its usual error, in our test against measurement."], "caution": "Some of these results are doubtful; see the notes after them.", "values": {"formation_energy_eV_per_atom": -1.547, "energy_above_hull_meV_per_atom": 49, "cohesive_energy_eV_per_atom": 3.92, "band_gap_eV": 0.0, "states_at_fermi_level_per_eV_per_atom": 0.41, "unenhanced_sommerfeld_coefficient_mJ_per_K2_per_mol_of_atoms": 0.98, "density_g_per_cm3": 3.92, "volume_Å3_per_atom": 24.9, "magnetic_order": "ferromagnetic", "kind_of_order_is_decided_in_this_method": false, "net_moment_μB_per_formula_unit": 6.0, "dimensions_of_bonding": 3, "is_polar": false, "nearest_neighbours_Å": {"Zn–S": 2.3, "Eu–S": 2.78, "K–S": 3.2}, "neighbours": {"K": "8 S (2 at 3.20, 4 at 3.31 and 2 at 3.82 Å) and 3 Zn (2 at 3.62 and 1 at 3.84 Å) [1 more S at 4.36 Å]", "Eu": "6 S (4 at 2.78 and 2 at 2.84 Å) [EuS₆ octahedron, angles 86 to 94°]", "Zn": "4 S (2 at 2.30 and 2 at 2.43 Å) [ZnS₄ tetrahedron, angles 107 to 115°]", "S1": "2 Zn at 2.43 Å (112° apart), 2 Eu at 2.84 Å and 2 K at 3.20 Å", "S2": "1 Zn at 2.30 Å, 2 Eu at 2.78 Å and 3 K (2 at 3.31 and 1 at 3.82 Å)"}, "shortest_distances_of_other_pairs_Å": {"Eu–Zn": 3.42}, "lowest_mixture_of_other_formulas": [{"formula": "KEu2S3", "space_group": "P6_3/mmc", "share_of_atoms": 0.5, "formation_energy_eV_per_atom": -2.155, "structure_is_by_analogy": true}, {"formula": "ZnS", "space_group": "F-43m", "share_of_atoms": 0.208, "formation_energy_eV_per_atom": -0.973, "structure_is_from": "the Materials Project"}, {"formula": "K2Zn3S4", "space_group": "Ibam", "share_of_atoms": 0.188, "formation_energy_eV_per_atom": -1.145, "structure_is_from": "the Materials Project"}, {"formula": "K2S3", "space_group": "Cmc2_1", "share_of_atoms": 0.104, "formation_energy_eV_per_atom": -0.972, "structure_is_from": "the Materials Project"}], "energy_above_that_mixture_meV_per_atom": 49}, "structure": {"cell": {"a": 4.033, "b": 13.679, "c": 10.833}, "sites": [["K", "4c", 0, 0.257, 0.25], ["Eu", "4a", 0, 0, 0], ["Zn", "4c", 0, 0.5374, 0.25], ["S", "4c", 0, 0.9384, 0.25], ["S", "8f", 0, 0.372, 0.5711]], "relaxed_in": "r²SCAN+rVV10", "before_relaxation": {"source": "a guess, made by putting other elements into a structure that a learned potential had relaxed, and scaling its cell", "space_group": "Cmcm", "cell": {"a": 3.971, "b": 15.603, "c": 10.397}, "sites": [["K", "4c", 0, 0.26, 0.25], ["Eu", "4a", 0, 0, 0], ["Zn", "4c", 0, 0.5391, 0.25], ["S", "4c", 0, 0.9496, 0.25], ["S", "8f", 0, 0.3886, 0.5564]]}}, "notes_on_the_results": {"notes": ["DFT reaches this structure both by itself and after a learned potential has taken the relaxation's first steps. No distortion of lower symmetry was looked for, except any that an order of spins or orbitals brings, so the crystal may be unstable against one.", "Through its 6 S, Eu shares edges with 2 Eu and 4 Zn, and corners with 2 Eu (Eu–S–Eu 145°). Through its 4 S, Zn shares edges with 4 Eu, and corners with 2 Zn (Zn–S–Zn 112°). That count leaves out K.", "The formation energy is relative to bcc K, distorted bcc Eu (antiferromagnetic in r²SCAN+rVV10), hcp Zn and orthorhombic S₈.", "Its Eu has a moment of about 6 μB, which marks it as trivalent, or nearly so. The real trivalent ion has no moment in its ground state, since its orbital moment, which is left out here, cancels its spin. r²SCAN+rVV10 also puts its one empty majority-spin 4f level at or just above the Fermi level, which closes any real gap or makes it far too narrow.", "The magnetic order is undecided, since the lowest states are too close to rank with confidence.", "It has no gap, as the valence and conduction bands overlap, by at least 0.36 eV. r²SCAN puts europium's filled 4f states too high, which often closes a gap, and then makes its magnetic order unreliable. In that functional the crystal's electrons nearly fill whole bands, so the real one may well be a semiconductor.", "r²SCAN+rVV10 can choose the wrong magnetic order in a metal."], "on_the_method": {"known_error": "On compounds with a large volume per atom in our tests, it missed measured formation enthalpies by 0.06 eV per atom and volumes by 1.7% on average. Its competing phases and elements may have used any of our builds. Put on one zero, their energies agreed within 0.13 meV per atom in nine of ten, but about one magnetic run in fifty ended in another state."}}, "run_times": {"relaxation_and_ground_state": ["The learned potential PET-OMat, first guess at the structure, which DFT may not use (12 atoms): 13 s on 4 vCPUs (Intel Xeon).", "r²SCAN+rVV10 single point, 2 runs (12 atoms, 48 k-points, spin-polarised): 34 to 36 s each on 4 vCPUs (Intel Xeon).", "r²SCAN+rVV10 single point, 24 runs (spin-polarised): from 11 s (12 atoms, 108 k-points, light settings) to 75 s (24 atoms, 160 k-points) on 16 vCPUs (Intel Xeon), summing to 11 min.", "r²SCAN+rVV10 relaxation, 3 runs (12 atoms, spin-polarised): from 16 s (81 k-points, 2 steps) to 43 s (144 k-points, 6 steps) on 16 vCPUs (Intel Xeon), summing to 84 s.", "r²SCAN+rVV10 single point with band energies, 2 runs (12 atoms, 320 k-points, spin-polarised): 17 s (bands at 4 k-points) and 54 s (bands at 160 k-points) on 16 vCPUs (Intel Xeon).", "Together these used 3.6 vCPU-hours."]}}